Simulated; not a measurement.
{"formula": "La4Ge3S12", "space_group": "R3c", "property": "lattice thermal conductivity", "of": {"temperature_K": 600}, "method": {"name": "the phonons' Boltzmann equation with three-phonon, four-phonon and isotope scattering, and wave-like tunnelling between branches, on forces from r²SCAN", "program": "The DFT code, phono3py 4.13 and FourPhonon 1.3, with our own scripts for the force constants", "known_error": "In our tests near 300 K, some in PBEsol, crystals that were too anharmonic for this method or had imaginary modes came out at 0.3 to 4 times the measured value."}, "notes": ["The crystal is taken as perfectly ordered, and any mixing of its elements on one kind of site, as in a solid solution, would usually lower the conductivity, and greatly if their masses differ widely.", "An element's sites are numbered in the order in which the structure lists them.", "Wavevectors q are in the reciprocal axes of the conventional cell. After ≡ comes the shortest equivalent one.", "The remaining notes are on the crystal's structure and ground state.", "The gap in r²SCAN is typically 20 to 30% too narrow, by our tests."], "caution": "Some of these results are doubtful; see the notes after them.", "values": {"conductivity_W_per_m_K": null}, "structure": {"cell": {"a": 19.599, "c": 8.142}, "sites": [["La", "6a", 0, 0, 0], ["La", "18b", 0.0032, 0.2311, 0.2056], ["Ge", "18b", 0.1462, 0.4667, 0.3222], ["S", "18b", 0.0633, 0.3946, 0.5182], ["S", "18b", 0.0857, 0.2011, 0.501], ["S", "18b", 0.1242, 0.0606, 0.7506], ["S", "18b", 0.1539, 0.3794, 0.1645]], "relaxed_in": "r²SCAN", "starting_structure": "a calculated one from the Materials Project"}, "ground_state": {"method": "r²SCAN", "program": "dft", "energy_above_hull_meV_per_atom": 0, "magnetic_order": "none"}, "notes_on_the_results": {"notes": ["The conductivity isn't settled, since at 600 K the calculated widths of its phonons are on average 8.4% of their frequencies, and we trust this perturbation theory only up to 8%. The fitted force constants give no imaginary phonon.", "The solution itself came to 0.40 W/(m K), as a mean over directions. That and the figures below may be far off, and count as no values. In our tests, crystals that were too anharmonic mostly came out at 0.4 to 0.9 times their measured conductivities, but CuI at 4 times. The force constants were fitted to the forces in 48 randomly displaced supercells, with Born charges found by perturbation theory with r²SCAN.", "By direction, the solution came to 0.35 W/(m K) in the plane of a and b, and 0.50 along c.", "The heat capacity is 1.70 MJ/(m³ K). In displacements as large as classical thermal motion's, the cubic forces are 24% of the harmonic ones. The strongest bonds set that figure, which says little of a loosely held atom. Over all the modes, most of which carry little heat, the phonons' widths are on average 8.4% of their frequencies. Four-phonon collisions make 33% of the scattering of those that carry the heat.", "Half of the heat is carried by phonons below 38 cm⁻¹, and nine tenths below 133, in a spectrum that reaches 420 and whose widest gap runs from 286 to 359. Half is carried by free paths of over 1.5 nm, in modes that hold 0.97% of the heat capacity. Half is carried by phonons that are faster than 1.5 km/s, and half by those that live longer than 1.2 ps. These medians follow whichever modes still carry the heat, so more scattering can raise them.", "By frequency, in steps of 25 cm⁻¹ from zero, the shares of the heat are 31, 34, 12, 5, 6, 2, 1, 1, 1 and 2%, with 4% above 250. By branch, counted from the lowest at each wavevector, the first 6 carry 14, 26, 5, 3, 14 and 1%, and the other 108 together 37%.", "These are the 8 modes with the largest shares of the heat on this mesh of 135 wavevectors, each with its number of equivalent wavevectors, its frequency, speed and lifetime, and their joint share: branch 2 at q = (1/3, 0, 0), ×6, 14 cm⁻¹, 2.0 km/s, 11 ps, 12.2%; branch 5 at q = (0, 0, 1/5), ×2, 38 cm⁻¹, 4.4 km/s, 3.3 ps, 8.2%; branch 1 at q = (0, 0, 1/5), ×2, 19 cm⁻¹, 2.3 km/s, 5.3 ps, 3.6%; branch 2 at q = (0, 0, 1/5), ×2, 19 cm⁻¹, 2.3 km/s, 5.3 ps, 3.6%; branch 2 at q = (0, 1/3, 1/5), ×6, 24 cm⁻¹, 2.2 km/s, 2.1 ps, 3.0%; branch 1 at q = (1/3, 0, 1/5), ×6, 22 cm⁻¹, 2.3 km/s, 1.9 ps, 2.9%; branch 1 at q = (0, 1/3, 1/5), ×6, 23 cm⁻¹, 1.9 km/s, 2.2 ps, 2.4%; branch 5 at q = (1/3, 0, 1/5), ×6, 41 cm⁻¹, 2.4 km/s, 1.3 ps, 2.2%. The modes nearest Γ also stand for the longer waves that the mesh misses, so their shares, and those of the lowest frequencies, depend on the mesh. The four-phonon rates are sampled at random, so the lifetime and share of a mode that is scattered mostly that way can be far off.", "It would be 25% higher without four-phonon scattering, the same with one isotope of each element, and the same by relaxation times, which treat every collision as resisting the flow. Tunnelling between modes gives 70% of it, or 0.28 W/(m K), which is left out of the shares of the heat above. Our own correction for the longest sound waves, which phono3py's mesh samples poorly, gives 5% of the conductivity. In grains of 100 nm, whose walls scatter every phonon, it is 0.40 W/(m K), or 100% as much. That includes 0.28 W/(m K) of tunnelling, which was calculated again with the walls' scattering added to the modes' widths. Of the heat in those grains, tunnelling aside, half is carried below 38 cm⁻¹ and nine tenths below 146, and the lowest three branches carry 43%. With tunnelling, the conductivity within such a grain is 0.35 W/(m K) along a, 0.35 along b and 0.49 along c. Tunnelling isn't calculated again for the mean values without four-phonon scattering and with one isotope of each element, but is held at 0.28 W/(m K).", "By the fitted force constants, the lowest optical mode at Γ is 23 cm⁻¹, with 72% of its kinetic energy on La (70% on La2) and 22% on S; and the lowest mode of the waves that double the cell, at q = (0, 1/2, 1) ≡ (1/2, 1/2, 0), is 24 cm⁻¹, with 70% of its kinetic energy on La (65% on La2) and 21% on S. Under 40 cm⁻¹ the fit can be off by tens of cm⁻¹, and can hide a weak instability. A mode can be low because its atoms are heavy, so these shares needn't show which atom is held most loosely.", "At 600 K its phonons are strongly damped. Heat then also shifts their frequencies, which is left out, and can change the value by a third or more.", "A separate calculation of its harmonic spectrum, by frozen waves, found no imaginary mode at its own wavevectors."]}, "run_times": {"this_property": ["Drawing of randomly displaced supercells: 3 s on 4 vCPUs (AMD EPYC).", "r²SCAN single point, 52 runs: from 16 s (114 atoms, 2 k-points) to 2.6 min (190 atoms, 2×2×2 k-mesh) on 16 vCPUs, summing to 38 min.", "r²SCAN DFPT permittivity and Born charges with their ground state (38 atoms, 20 k-points, further k-points of its own for the field's response): 82 s on 16 vCPUs (AMD EPYC).", "phono3py and FourPhonon, phonon Boltzmann transport with three-phonon scattering and randomly sampled four-phonon processes, after a fit of force constants to given forces (38 atoms, 135 three-phonon q-points): 6.3 min on 16 vCPUs (AMD EPYC).", "Together these used 12 vCPU-hours."]}}